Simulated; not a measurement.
{"step": "AlH(Cp)* → Al(Cp)* + H*", "abbreviations": {"Cp": "cyclopentadienyl, C5H5"}, "face": "NiAl(100)", "about": "Part of a network of reactions for the thermal atomic layer deposition of NiAl on itself. The slab was cut from the crystal at rev-vdW-DF2's lattice (a = 2.881 Å), and is 8.6 Å thick, with its lowest 57% of atoms held and Al outermost. In rev-vdW-DF2 its surface energy is 26% above that of the lowest face that was tried, (110), at chemical potentials midway between those of the film's equilibria with its two neighbouring solids. In rev-vdW-DF2's tests of this slab with Cl, CO and an adatom, a finer k-mesh than the energies' moved an energy of adsorption by up to 0.02 eV (1.4%), a wider cell (where the site was the same) by 0.007 eV (0.4%), and more held layers by 0.03 eV (1.9%), where the percentages are of those energies' mean size.", "method": "Plane-wave PAW DFT in our DFT code. rev-vdW-DF2 made the structures and vibrations, from starts that learned potentials proposed, and r²SCAN+rVV10, optB88-vdW and RPBE are single points on those structures. optB88-vdW is close kin to rev-vdW-DF2, so their agreement shows little, and RPBE has no dispersion, so it binds large fragments too weakly. A star marks what is adsorbed. Each fragment is alone in its cell on a clean face, where a film that grows is crowded and rough. Energies are electronic, with no zero-point energy unless they say so. The slab is Al48Ni36, with its lowest 48 atoms held, in a cell of 1.00 nm² by 25 Å, with a dipole correction. Its k-mesh is 2×2 shifted for structures and 3×3 shifted for energies, which are extrapolated from a Gaussian smearing of 0.2 eV. Each energy had a search for lower electronic states. rev-vdW-DF2's also tested for a magnet, and the other methods have spin only where it found one. Wavenumbers are with the slab held still, so by the reduced mass the stretch of a bond to one of its atoms is too low, by up to about half where that atom is much the lighter. Reactants and products are each at their lowest found, and apart, from runs that aren't among those timed here. Atoms count as bonded within 1.22 times the sum of their covalent radii plus 0.1 Å, and hollows of different stacking aren't told apart.", "search": "The learned potential PET-MAD began 18 scans and 40 guesses with the bonds half made, and refined the lowest, which it also tried at 24 other places. Another learned potential climbed from 32 copies of the lowest tops. DFT tried 2 of the lowest paths, and a lower one may exist. Moves between sites and conformers are taken to be faster than the step. One calculator jumped between all these structures, which is the likely cause of any warning on its trajectory's energy.", "known_errors": ["Against 15 barriers of small molecules on Ru, Rh, Ir and NiAl, derived from measurements (three are those of functionals that match molecular beams, one of them RPBE), the mean absolute error was 0.41 eV (46% of the mean size) in rev-vdW-DF2, 0.50 (55%) in r²SCAN+rVV10, 0.35 (39%) in optB88-vdW and 0.16 (18%) in RPBE. On average rev-vdW-DF2 put the 7 from the gas 0.56 eV (77%) too low, the 5 splittings on the surface 0.29 eV (31%) too low and the 3 recombinations 0.28 eV (22%) too high. In rev-vdW-DF2, 29 differences between them of over 0.2 eV (0.87 on average) were 58% off, and 86% had the right sign. So rev-vdW-DF2 missed our pass mark (0.2 eV and 25%, with differences under 50% off and 85% right in sign). RPBE met it. Trends between faces are barely tested. No measured case had a halogen, a precursor or a large ligand, or was on Mo or a silicide.", "In all 26 whole reactions that were checked against tabulated enthalpies (of metal halides, carbonyls and RuO₄), all four methods put the way from the gaseous precursor to the film too far uphill, by a mean 1.6 to 1.9 eV a molecule (47% to 57% of the mean size). Their spread doesn't show this error, and how it's shared among the steps is unknown.", "A random 162 steps were searched again on PET-MAD alone, about three times as hard and from another seed. In rev-vdW-DF2 its top was over 0.1 eV lower (about 14% of a typical barrier) in 24, and that much higher in 11. Only 10 of the lower ones were converged saddles that lead to the products, and those were at most 0.5 eV lower.", "As a test of the program alone, VASP made r²SCAN+rVV10 single points on the same structures for 1099 steps of smaller fragments without spin. Its barriers differed from our DFT code's by a mean 0.004 eV (0.6% of their mean size), and by at most 0.03."], "outcome": "The top is a saddle that was converged on DFT's forces, with a negative curvature along its mode. DFT relaxations from its two sides gave the structures before and after it. Those could stop at 0.05 eV/Å, so either may be a shelf and no true minimum.", "top_above_the_reactants_eV": {"rev-vdW-DF2": 0.64, "r²SCAN+rVV10": 0.69, "optB88-vdW": 0.67, "RPBE": 0.62, "range": "0.07 eV, 11% of their mean size (0.05 eV without RPBE)"}, "reaction_energy_eV": {"rev-vdW-DF2": 0.04, "r²SCAN+rVV10": 0.11, "optB88-vdW": 0.02, "RPBE": 0.0, "range": "0.11 eV, of values near zero (0.09 eV without RPBE)", "signs": "too near zero to tell"}, "rates": {"about": "By transition-state theory, at kT/h over the highest in free energy of the top and the two sides, with no tunnelling, diffusion or count of equivalent paths. Where two fragments meet, a constant is per site, and is to be multiplied by both coverages. The adsorbate's atoms vibrate harmonically on a rigid slab, with imaginary modes and those under 50 cm⁻¹ raised to that, which understates the entropy of what is loosely bound.", "°C": [200, 300, 400], "forward": {"rev-vdW-DF2_zero_point_change_to_the_top_eV": -0.08, "rev-vdW-DF2_prefactor_over_the_top_at_300_°C_per_s": "1.8e+13", "log10_rate_constant_per_s": {"rev-vdW-DF2": [7.2, 8.3, 9.1], "r²SCAN+rVV10": [6.7, 7.9, 8.8], "optB88-vdW": [6.9, 8.0, 8.9], "RPBE": [7.4, 8.5, 9.3], "range": [0.7, 0.6, 0.5], "range_without_RPBE": [0.5, 0.4, 0.3]}}, "backward": {"rev-vdW-DF2_zero_point_change_to_the_top_eV": -0.05, "rev-vdW-DF2_prefactor_over_the_top_at_300_°C_per_s": "9.9e+12", "log10_rate_constant_per_s": {"rev-vdW-DF2": [7.1, 8.2, 8.9], "r²SCAN+rVV10": [7.4, 8.4, 9.1], "optB88-vdW": [6.5, 7.7, 8.5], "RPBE": [6.9, 8.0, 8.8], "range": [0.9, 0.7, 0.6], "range_without_RPBE": [0.9, 0.7, 0.6]}}}, "in_rev-vdW-DF2": {"apart": {"AlH(Cp)*": "Al to 4 Al; C to 1 Al (×4); H to 1 Al", "Al(Cp)*": "Al to 4 Al; C to 1 Al (×4)", "H*": "H to 1 Al"}, "along_the_path": {"before": {"eV_against_the_top_on_the_structures_mesh": -0.64, "parting_Al1–H12_Å": 1.78, "bonded": "Al to 4 Al; C to 1 Al (×4); H to 1 Al"}, "top": {"eV_against_the_top_on_the_structures_mesh": 0.0, "parting_Al1–H12_Å": 2.78, "bonded": "Al to 4 Al; C to 1 Al (×4); H to 1 Al"}, "after": {"eV_against_the_top_on_the_structures_mesh": -0.44, "parting_Al1–H12_Å": 4.21, "bonded": "Al to 4 Al; C to 1 Al (×4); H to 1 Al"}}, "at_the_top": {"bonds_to_the_slab_Å": {"Al1–Al(s)": [2.52, 2.77, 2.88, 3.04], "C2–Al(s)": [2.05], "C4–Al(s)": [2.04], "C6–Al(s)": [2.05], "C8–Al(s)": [2.08], "H12–Al(s)": [1.73]}, "own_bonds_Å": {"C2–C4": 1.56, "C4–C6": 1.57, "C6–C8": 1.57, "Al1–C10": 1.99, "C2–C10": 1.53, "C8–C10": 1.54}, "bader_charge_e": -3.2, "bader_charges_e": {"Al1": 0.66, "C2": -0.59, "C4": -0.61, "C6": -0.61, "C8": -0.64, "C10": -0.62}, "work_function_eV": {"clean": 4.22, "with_it": 4.13}, "largest_move_of_a_slab_atom_Å": 0.21, "wavenumbers_cm-1": "550i 129 143 166 188 215 256 370 414 481 534 566 636 659 692 782 827 860 882 915 937 961 980 994 1017 1121 1129 1178 1190 1212 1322 2895 2916 2919 2952 2956", "structure_Å": "Al1 0.00 0.00 1.81; C2 2.86 -0.17 2.00; H3 3.30 0.69 2.54; C4 3.86 -1.36 1.88; H5 4.55 -1.40 2.74; C6 2.96 -2.65 1.86; H7 3.20 -3.30 2.71; C8 1.49 -2.12 2.02; H9 0.85 -2.82 2.58; C10 1.62 -0.74 2.69; H11 1.69 -0.79 3.79; H12 -0.97 2.56 1.36; Al(s) -1.76 -0.47 0.06; Al(s) 0.86 -2.09 0.03; Al(s) 2.47 0.39 0.07; Al(s) 0.01 2.11 0.01; Al(s) 4.82 -1.23 0.09; Al(s) 3.25 -3.62 0.07"}}, "notes_on_the_results": {"doubts": ["AlH(Cp)* has a ring that lies on the slab, and holds its Al by only one carbon, so it's well on the way to splitting.", "Al(Cp)* has a ring that lies on the slab, and holds its Al by only one carbon, so it's well on the way to splitting."]}, "run_times": ["a search for a fragment's poses with the learned potential PET-MAD (96 atoms): 1,005 s on 16 vCPUs (Intel Xeon).", "a search for a step's saddles with the learned potential PET-MAD (96 atoms): 821 s on 16 vCPUs (AMD EPYC).", "rev-vdW-DF2 search for a saddle and its ends in our DFT code, with the learned potential PET-MAD choosing the steps, 2 runs (96 atoms): 395 to 732 s each on 16 vCPUs (AMD EPYC, Intel Xeon).", "rev-vdW-DF2 relaxation of a slab in our DFT code (84 atoms): 53 s on 16 vCPUs (Intel Xeon).", "rev-vdW-DF2 single point on a slab in our DFT code, with a search for lower electronic states, 3 runs (84 to 96 atoms): 25 to 516 s each on 16 vCPUs (AMD EPYC, Intel Xeon).", "r²SCAN+rVV10 single point on a slab in our DFT code, with a search for lower electronic states, 2 runs (84 to 96 atoms): 102 to 214 s each on 16 vCPUs (AMD EPYC, Intel Xeon).", "optB88-vdW single point on a slab in our DFT code, with a search for lower electronic states, 2 runs (84 to 96 atoms): 37 to 73 s each on 16 vCPUs (AMD EPYC, Intel Xeon).", "RPBE single point on a slab in our DFT code, with a search for lower electronic states, 2 runs (84 to 96 atoms): 58 to 120 s each on 16 vCPUs (Intel Xeon).", "searches for saddles and their ends with a learned potential, and not DFT (96 atoms): 28 s on one shared H100.", "rev-vdW-DF2 force constants of an adsorbate by finite differences in our DFT code, 2 runs (96 atoms): 530 to 603 s each on 16 vCPUs (AMD EPYC, Intel Xeon)."]}